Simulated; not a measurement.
{"formula": "Y8P4Se3", "space_group": "C2/m", "property": "electric field gradients and quadrupole couplings", "method": {"name": "r²SCAN", "program": "dft", "known_error": "In our tests on 74 crystals, 83 quadrupole couplings of various elements lay typically 10% from the measured ones, and within 25% four times in five, though small ones can be far off."}, "notes": ["The gradients are for atoms at rest. Vzz is the tensor's principal value of largest size. A site's number counts its element's sites in the structure's order."], "caution": "Some of these results are doubtful; see the notes after them.", "values": {"sites": {"Y1": {"Vzz_1e21_V_per_m2": -4.28, "asymmetry": 0.42}, "Y2": {"Vzz_1e21_V_per_m2": -3.54, "asymmetry": 0.98}, "Y3": {"Vzz_1e21_V_per_m2": 2.05, "asymmetry": 0.68}, "Y4": {"Vzz_1e21_V_per_m2": -3.43, "asymmetry": 0.84}, "P1": {"Vzz_1e21_V_per_m2": 0.12, "asymmetry": 0.54, "Vzz_axis": "at 54° to its shortest bond (to Y)"}, "P2": {"Vzz_1e21_V_per_m2": 0.68, "asymmetry": 0.16, "Vzz_axis": "at 90° to its shortest bond (to Y)"}, "P3": {"Vzz_1e21_V_per_m2": -0.63, "asymmetry": 0.69, "Vzz_axis": "at 55° to its shortest bond (to Y)"}, "Se1": {"Vzz_1e21_V_per_m2": -1.78, "asymmetry": 0.59}, "Se2": {"Vzz_1e21_V_per_m2": 1.46, "asymmetry": 0.36}}}, "structure": {"cell": {"a": 11.349, "b": 11.371, "c": 8.03, "beta": 134.87}, "sites": [["Y", "4g", 0, 0.2441, 0], ["Y", "4h", 0, 0.2427, 0.5], ["Y", "4i", 0.236, 0, 0.4844], ["Y", "4i", 0.242, 0, 0.9897], ["P", "2a", 0, 0, 0], ["P", "2c", 0, 0, 0.5], ["P", "4e", 0.25, 0.25, 0], ["Se", "2d", 0, 0.5, 0.5], ["Se", "4f", 0.25, 0.25, 0.5]], "relaxed_in": "r²SCAN", "starting_structure": "a calculated one from the Alexandria database"}, "ground_state": {"method": "r²SCAN", "program": "dft", "energy_above_hull_meV_per_atom": 41, "magnetic_order": "none"}, "notes_on_the_results": {"notes": ["At P1, a coarser mesh of k-points changes the gradient by 7%.", "By Löwdin's projections, P1's p orbital along the axis of Vzz holds 1.35 electrons, and the two across it 1.35 each on average; P2's p orbital along the axis of Vzz holds 1.35 electrons, and the two across it 1.36 each on average; P3's p orbital along the axis of Vzz holds 1.37 electrons, and the two across it 1.37 each on average. These counts move charge from anions to cations, so they compare only between sites with like neighbours, and to about 0.03 electron. In our tests an imbalance of under 0.2 electron followed the gradient poorly.", "At Y1, Y2, Y3, Y4, Se1 and Se2, a coarser mesh of k-points may change the gradient by up to a quarter, or by 0.04 × 10²¹ V/m² where it is small.", "Where the asymmetry is near 1, Vzz's sign and axis say little."]}, "run_times": {"this_property": ["r²SCAN single point with electric field gradients, 2 runs (15 atoms): 10 s (6×6×6 k-mesh) and 20 s (8×8×8 k-mesh) on 16 vCPUs (AMD EPYC).", "r²SCAN single point (15 atoms, 6×6×6 k-mesh): 18 s on 16 vCPUs (AMD EPYC).", "Together these used 13 vCPU-minutes."]}}